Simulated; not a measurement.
{"formula": "Sc4AuAlC2", "space_group": "P-6m2", "property": "relaxed structure and formation energy", "method": {"name": "r²SCAN", "program": "dft", "known_error": "On alloys and other crystals with few anions or none in our tests, it missed measured formation enthalpies by 0.05 eV per atom and volumes by 1.5% on average. Its competing phases and elements may have used any of our builds. Put on one zero, their energies agreed within 0.13 meV per atom in nine of ten, but about one magnetic run in fifty ended in another state."}, "notes": ["A learned potential took the relaxation's first steps, and DFT finished it. No distortion of lower symmetry was looked for, except any that an order of spins or orbitals brings, so the crystal may be unstable against one.", "The values with spin–orbit coupling rest on a further run, with no atom moved and the spins started along c. All the others leave it out.", "The hull is built from a list of measured and predicted phases of these elements, in the same method. Most of those were relaxed by a learned potential and then loosely by DFT, which in a few left the potential's cell as it was.", "In our tests the cohesive energies of 22 transition metals missed by 0.4 eV per atom on average, and a compound carries its elements' errors in proportion.", "The states at the Fermi level are averaged over about 0.1 eV.", "A label such as Sc1 counts that element's sites, in the structure's order.", "Our list of phases has no other structure of this formula, so none was compared."], "caution": "Some of these results are doubtful; see the notes after them.", "structure": {"cell": {"a": 3.348, "c": 14.157}, "sites": [["Sc", "2g", 0, 0, 0.3275], ["Sc", "2h", "1/3", "2/3", 0.1548], ["Au", "1a", 0, 0, 0], ["Al", "1d", "1/3", "2/3", 0.5], ["C", "2i", "2/3", "1/3", 0.2377]], "relaxed_in": "r²SCAN", "before_relaxation": {"source": "a calculated one from the Open Quantum Materials Database", "space_group": "P-6m2", "cell": {"a": 3.355, "c": 14.165}, "sites": [["Sc", "2g", 0, 0, 0.3294], ["Sc", "2h", "1/3", "2/3", 0.1566], ["Au", "1a", 0, 0, 0], ["Al", "1d", "1/3", "2/3", 0.5], ["C", "2i", "2/3", "1/3", 0.2389]]}}, "values": {"formation_energy_eV_per_atom": -0.615, "energy_above_hull_meV_per_atom": 101, "cohesive_energy_eV_per_atom": 5.41, "band_gap_eV": 0.0, "states_at_fermi_level_per_eV_per_atom": 0.46, "unenhanced_sommerfeld_coefficient_mJ_per_K2_per_mol_of_atoms": 1.07, "density_g_per_cm3": 5.17, "volume_Å3_per_atom": 17.18, "magnetic_order": "ferromagnetic", "kind_of_order_is_decided_in_this_method": true, "net_moment_μB_per_formula_unit": 0.51, "formation_energy_with_spin_orbit_eV_per_atom": -0.615, "band_gap_with_spin_orbit_eV": 0.0, "states_at_fermi_level_with_spin_orbit_per_eV_per_atom": 0.4, "dimensions_of_bonding": 3, "is_polar": false, "nearest_neighbours_Å": {"Sc–C": 2.26, "Sc–Au": 2.92, "Sc–Al": 3.11}, "neighbours": {"Sc1": "3 C at 2.31 Å, 3 Al at 3.11 Å and 9 Sc (3 at 3.12 and 6 at 3.35 Å)", "Sc2": "3 C at 2.26 Å, 3 Au at 2.92 Å and 9 Sc (3 at 3.12 and 6 at 3.35 Å)", "Au": "6 Sc at 2.92 Å and 6 Au at 3.35 Å [anticuboctahedron]", "Al": "6 Sc at 3.11 Å", "C": "6 Sc (3 at 2.26 and 3 at 2.31 Å) [CSc₆ octahedron, angles 86 to 95°]"}, "shortest_distances_of_other_pairs_Å": {"Al–Al": 3.35}, "lowest_mixture_of_other_formulas": [{"formula": "Sc3AuC", "space_group": "Pnma", "share_of_atoms": 0.375, "formation_energy_eV_per_atom": -0.76, "structure_is_from": "OQMD"}, {"formula": "Sc5Al3C4", "space_group": "P4/mbm", "share_of_atoms": 0.3, "formation_energy_eV_per_atom": -0.649, "structure_is_by_analogy": true}, {"formula": "Sc4C3", "space_group": "I-43d", "share_of_atoms": 0.175, "formation_energy_eV_per_atom": -0.641, "structure_is_from": "the Materials Project"}, {"formula": "ScAuAl", "space_group": "P-62c", "share_of_atoms": 0.15, "formation_energy_eV_per_atom": -0.824, "structure_is_from": "the Materials Project"}], "energy_above_that_mixture_meV_per_atom": 101}, "notes_on_the_results": {"notes": ["Through its 3 C, each Sc shares edges with 3 Sc, and corners with 9 Sc (Sc–C–Sc 93 to 178°). That count leaves out Au and Al.", "The formation energy is relative to hcp Sc (ferromagnetic in r²SCAN, unlike the real metal; the moments lower that metal by about 40 meV per Sc atom), fcc Au, fcc Al and graphite.", "DFT often gives a metal weak moments that the real one lacks, so this one's may not be real."]}, "run_times": {"relaxation_and_ground_state": ["The learned potential PET-MAD, first guess at the structure, which DFT may not use (8 atoms): 10 s on 4 vCPUs (Intel Xeon).", "r²SCAN single point, 11 runs (8 atoms): from 5 s (363 k-points, light settings) to 27 s (363 k-points, spin-polarised, light settings) on 4 vCPUs, summing to 3.0 min.", "r²SCAN single point, 2 runs (16 atoms, spin-polarised, light settings): 19 s (162 k-points) and 77 s (288 k-points) on 16 vCPUs.", "r²SCAN relaxation (8 atoms, 363 k-points, spin-polarised, 5 steps): 14 s on 16 vCPUs (AMD EPYC).", "r²SCAN relaxation (8 atoms, 363 k-points, 4 steps): 9 s on 4 vCPUs (AMD EPYC).", "r²SCAN single point with band energies (8 atoms, 900 k-points, bands at 150 k-points, spin-polarised): 14 s on 16 vCPUs (AMD EPYC).", "r²SCAN single point with density of states (8 atoms, 162 k-points, 1,296-point k-mesh for the density of states, spin-polarised): 30 s on 4 vCPUs (AMD EPYC).", "r²SCAN+SOC single point with density of states (8 atoms, 162 k-points, 1,296-point k-mesh for the density of states): 36 s on 16 vCPUs (Intel Xeon).", "Together these used 58 vCPU-minutes."]}}